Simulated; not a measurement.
{"formula": "La2PtO2", "space_group": "I4/mmm", "property": "effective masses", "method": {"name": "r²SCAN without spin–orbit coupling or phonons, as the bare bands' conductivity masses, averaged over each edge's carriers at 300 K", "program": "The DFT code and BoltzTraP2 26.3.1", "known_error": "In our tests against HSE06 with spin–orbit coupling, r²SCAN's mean masses were 8% off for the electrons of 12 semiconductors and 13% off for the holes of nine, which were mostly too light."}, "notes": ["A carrier's mass is the harmonic mean over directions.", "The distance to the next band is the least at one k-point, among the states within 0.1 eV of the edge.", "Spin–orbit coupling on its heavy atoms can change the masses markedly.", "Values are capped at 50 mₑ. A heavier mass is only rough, and the interpolation's noise can make it far too light.", "Coordinates of k are in the reciprocal axes of the conventional cell.", "The remaining notes are on the crystal's structure and ground state.", "In our tests on compounds of Rh, Ir, Pd, Pt or Au with oxygen or a halogen, the gap in r²SCAN was typically 30 to 50% narrower than HSE06's, which may itself be too wide.", "With spin–orbit coupling a gap in r²SCAN is usually too narrow, so it needn't be nearer the real one than the gap without."], "caution": "Some of these results are doubtful; see the notes after them.", "values": {"electron_mass_mₑ": 0.58, "electron_masses_by_direction_mₑ": {"in the ab plane": 0.39, "along c": 11}, "electron_density_of_states_mass_mₑ": 1.8, "effective_density_of_conduction_states_at_300_K_per_cm3": 6.1e+19, "conduction_bottom_at": "zone-boundary point k = (0.5, 0.5, 0)", "distance_to_the_next_conduction_band_eV": 0.0, "hole_mass_mₑ": 0.52, "hole_masses_by_direction_mₑ": {"in the ab plane": 0.35, "along c": "over 50"}, "hole_density_of_states_mass_mₑ": 1.8, "effective_density_of_valence_states_at_300_K_per_cm3": 5.9e+19, "valence_top_at": "zone-boundary point k = (0.5, 0.5, 0)", "distance_to_the_next_valence_band_eV": 0.18}, "structure": {"cell": {"a": 3.958, "c": 12.81}, "sites": [["La", "4e", 0, 0, 0.3496], ["Pt", "2a", 0, 0, 0], ["O", "4d", 0, 0.5, 0.25]], "relaxed_in": "r²SCAN", "starting_structure": "a calculated one from the Alexandria database"}, "ground_state": {"method": "r²SCAN", "program": "dft", "energy_above_hull_meV_per_atom": 94, "magnetic_order": "none"}, "notes_on_the_results": {"notes": ["Holes, whose edge lies at the zone-boundary point k = (0.5, 0.5, 0): 0.35 mₑ in the ab plane and 220 along c, with a harmonic mean of 0.52. Their density-of-states mass, with all bands and valleys, is 1.77 mₑ. At the edge's own wavevector, the next band lies 0.23 eV lower. Among the states within 0.1 eV of the edge, that vertical distance falls to about 0.18 eV.", "HSE06 puts the conduction bottom at zone-boundary point k = (0.5, 0, 0.5), so the electrons' masses may differ from these."]}, "run_times": {"this_property": ["r²SCAN single point with band energies, 7 runs (5 atoms, 100 k-points): from 6 s (bands at 60 k-points) to 17 s (bands at 320 k-points) on 4 vCPUs (AMD EPYC), summing to 84 s.", "BoltzTraP2, band interpolation and Boltzmann transport (5 atoms, 4 bands, 699 irreducible k-points): 35 s on 4 vCPUs (AMD EPYC).", "Together these used 7.9 vCPU-minutes."]}}